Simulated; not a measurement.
{"material": "amorphous Al₀.₇Ga₀.₃O₁.₅ on Si", "family": "amorphous insulators on silicon, germanium and other cubic channels", "design": {"channel": "Si", "host": "Al", "guest": "Ga", "share": 0.3, "nitrogen": 0}, "what": "one cell of amorphous Al₀.₇Ga₀.₃O₁.₅", "formula": "Al35Ga15O75", "method": "Quenched from the melt with the learned potential PET-MAD, which also gave the vibrations, and relaxed with its cell in r²SCAN (our DFT code). The gap with vibrations is from one snapshot, so its difference from the gap at rest is noisy. A gap is at Γ. It passes over one filled level for every 20 anions, and up to as many empty ones that are spread over fewer than ten atoms. Our DFT code is version 0.2.0, and VASP is version 6.6.1, in our patched build r10. PET-MAD gives forces in two ways, as the gradient of its energy and by a quicker direct prediction, which needn't agree with it. This cell was quenched with the gradient, and the glasses in the method's own check against measurements with the direct forces. The optical permittivity is from r²SCAN in VASP.", "check_against_measurements": {"summary": "This method failed its check, against internal photoemission from one group on 12 channels and photoemission from seven groups on silicon. Between channels, a change in the insulator's conduction edge over the channel's valence edge was 0.68 eV off (root mean square), where 0.5 was allowed and predicting no change gives 0.70. A change of insulator was 0.69 eV off for electrons, against 0.64, and 0.87 for holes, against 0.92. Without silica, both were about twice as far off as predicting no change. Against internal photoemission, the conduction edges of insulators other than silica lay 0.5 eV too low on silicon, on average, and 0.5 eV too high on germanium. Barriers for holes were 0.7 eV too high on average, and Al₂O₃'s and HfO₂'s on silicon 0.9 to 2.3 eV too high. Nine of the alloy channels weren't compared, SiGe among them. The channel's gap, which the barrier for electrons subtracts, is unchecked, as are the density, the permittivity and the bonds.", "properties": {}}, "caveats": ["By our own rule, a cell is partly crystallised if its cations' strongest Bragg peak is over half a perfect crystal's. Glassy ones have 0.15 to 0.4 of it, and some lie between.", "The hybrid's gaps of these glasses can miss those of real films by about 2 eV either way. Silica's is 9.9 eV against a measured 8.9 (Afanas'ev and Stesmans, 2000)."], "quench_ps": 13.8, "partly_crystallised": false, "density_g_cm3": 3.485, "optical_permittivity_zz": 2.815, "gap_ev": {"r2scan": 3.197, "hse06": 4.328, "dielectric_dependent_pbe0": 6.136, "dielectric_dependent_pbe0_with_vibrations": 5.723}, "cations": {"Al": {"anions_around": 4.371, "median_bond_angstrom": 1.799}, "Ga": {"anions_around": 4.333, "median_bond_angstrom": 1.871}}, "largest_force_left_ev_angstrom": 0.035, "structure_from_learned_potential": {"lattice_angstrom": [[11.516, 0.0, 0.0], [0.0, 11.516, 0.0], [0.0, 0.0, 11.516]], "sites_fractional": [["Al", 0.5098, 0.9048, 0.9598], ["O", 0.7071, 0.2116, 0.5859], ["O", 0.2223, 0.7161, 0.5506], ["O", 0.3903, 0.0059, 0.9261], ["Al", 0.3925, 0.6062, 0.31], ["O", 0.0581, 0.5238, 0.6019], ["O", 0.6446, 0.6132, 0.7472], ["Al", 0.5601, 0.0192, 0.7419], ["O", 0.8294, 0.4491, 0.6056], ["Ga", 0.7514, 0.9166, 0.5734], ["Al", 0.6304, 0.4855, 0.8277], ["O", 0.2127, 0.9586, 0.6327], ["O", 0.6271, 0.3546, 0.7499], ["Al", 0.8354, 0.9533, 0.3195], ["O", 0.0317, 0.8032, 0.6656], ["Ga", 0.9828, 0.1978, 0.0853], ["O", 0.3821, 0.903, 0.458], ["O", 0.7233, 0.9731, 0.2176], ["O", 0.6257, 0.177, 0.1973], ["O", 0.8527, 0.6234, 0.0551], ["O", 0.0041, 0.7732, 0.9162], ["Al", 0.2853, 0.78, 0.0933], ["O", 0.3941, 0.5701, 0.4665], ["Ga", 0.0666, 0.6739, 0.5672], ["O", 0.9261, 0.9439, 0.7986], ["Al", 0.7255, 0.9214, 0.0755], ["O", 0.6129, 0.017, 0.0193], ["O", 0.1361, 0.9532, 0.8723], ["Ga", 0.906, 0.7868, 0.7651], ["O", 0.1357, 0.4402, 0.1235], ["Al", 0.2435, 0.9965, 0.9703], ["Al", 0.8857, 0.5727, 0.9205], ["O", 0.49, 0.4599, 0.3125], ["Al", 0.369, 0.2082, 0.6345], ["Al", 0.4939, 0.9904, 0.5135], ["O", 0.8554, 0.0395, 0.5696], ["Ga", 0.1301, 0.6761, 0.9021], ["Al", 0.8165, 0.7069, 0.3858], ["O", 0.4959, 0.4884, 0.9032], ["O", 0.6267, 0.4374, 0.1136], ["Al", 0.0053, 0.217, 0.8356], ["Al", 0.0943, 0.1797, 0.5754], ["Al", 0.279, 0.418, 0.192], ["O", 0.5555, 0.8787, 0.8176], ["O", 0.768, 0.4675, 0.9099], ["Al", 0.2453, 0.8669, 0.5225], ["O", 0.9758, 0.0926, 0.9643], ["Al", 0.5909, 0.0366, 0.2656], ["O", 0.8547, 0.2885, 0.1439], ["Al", 0.8306, 0.1935, 0.4964], ["O", 0.4595, 0.3088, 0.555], ["O", 0.8813, 0.6292, 0.7784], ["O", 0.2624, 0.667, 0.8188], ["O", 0.1761, 0.876, 0.381], ["Ga", 0.3452, 0.5341, 0.8486], ["O", 0.4708, 0.2551, 0.019], ["Al", 0.3935, 0.1694, 0.9076], ["O", 0.5348, 0.1441, 0.8364], ["Al", 0.6112, 0.3216, 0.6007], ["O", 0.0265, 0.2999, 0.9675], ["O", 0.0672, 0.3387, 0.7477], ["O", 0.0365, 0.5403, 0.9219], ["Al", 0.5164, 0.7852, 0.157], ["O", 0.7586, 0.7983, 0.6861], ["Al", 0.9895, 0.9366, 0.9435], ["O", 0.2554, 0.1466, 0.0122], ["Al", 0.1093, 0.0441, 0.3195], ["Al", 0.0952, 0.951, 0.7228], ["O", 0.568, 0.0611, 0.4081], ["O", 0.8593, 0.2219, 0.7884], ["O", 0.3355, 0.7551, 0.241], ["O", 0.0435, 0.7153, 0.191], ["O", 0.5311, 0.6581, 0.2395], ["O", 0.4884, 0.9257, 0.2258], ["O", 0.2506, 0.5443, 0.2813], ["O", 0.8386, 0.7782, 0.2516], ["O", 0.6166, 0.4487, 0.5157], ["O", 0.2256, 0.2595, 0.6018], ["O", 0.8732, 0.8875, 0.0448], ["O", 0.2061, 0.9046, 0.0829], ["O", 0.0843, 0.153, 0.1968], ["Ga", 0.7598, 0.3748, 0.0417], ["Al", 0.9029, 0.7466, 0.1185], ["O", 0.9769, 0.7058, 0.4312], ["Ga", 0.6915, 0.2136, 0.8086], ["Ga", 0.0448, 0.8036, 0.3261], ["Ga", 0.8637, 0.0739, 0.7236], ["O", 0.1028, 0.0998, 0.4537], ["O", 0.5925, 0.9148, 0.6065], ["O", 0.8276, 0.1118, 0.3579], ["Ga", 0.7795, 0.5973, 0.6591], ["Ga", 0.3426, 0.6257, 0.6121], ["O", 0.7099, 0.0537, 0.7645], ["O", 0.3017, 0.2799, 0.2292], ["O", 0.785, 0.3269, 0.3964], ["O", 0.2604, 0.0448, 0.2635], ["O", 0.9868, 0.9496, 0.2897], ["O", 0.7807, 0.859, 0.4313], ["O", 0.6304, 0.807, 0.0572], ["O", 0.4217, 0.7977, 0.0323], ["O", 0.3787, 0.4827, 0.1016], ["Al", 0.6132, 0.5266, 0.243], ["Al", 0.5969, 0.1674, 0.0427], ["O", 0.744, 0.5521, 0.3168], ["O", 0.7038, 0.2444, 0.9694], ["Ga", 0.3379, 0.9111, 0.3014], ["O", 0.3322, 0.2403, 0.7834], ["Al", 0.2397, 0.163, 0.1661], ["O", 0.4508, 0.078, 0.6327], ["Al", 0.1146, 0.4216, 0.9727], ["Al", 0.5882, 0.7684, 0.7109], ["Al", 0.9756, 0.4004, 0.6291], ["Al", 0.2273, 0.3563, 0.7367], ["O", 0.2403, 0.4165, 0.8893], ["O", 0.9643, 0.2653, 0.5507], ["O", 0.2108, 0.6593, 0.0438], ["O", 0.7665, 0.6301, 0.5073], ["O", 0.3242, 0.4808, 0.6922], ["Al", 0.4733, 0.4385, 0.463], ["O", 0.0487, 0.109, 0.7153], ["Ga", 0.141, 0.5935, 0.1724], ["O", 0.4572, 0.718, 0.66], ["Al", 0.4878, 0.4083, 0.0391], ["Al", 0.7571, 0.473, 0.4553], ["Ga", 0.7648, 0.2315, 0.2701]]}, "structure_after_r2scan": {"lattice_angstrom": [[11.452, -0.009, -0.182], [-0.009, 11.174, 0.118], [-0.182, 0.118, 11.883]], "sites_fractional": [["Al", 0.5081, 0.9036, 0.9555], ["O", 0.7042, 0.2097, 0.5728], ["O", 0.2168, 0.7191, 0.5526], ["O", 0.3861, 0.0046, 0.9215], ["Al", 0.391, 0.6086, 0.3099], ["O", 0.0549, 0.5229, 0.6074], ["O", 0.6405, 0.6123, 0.7399], ["Al", 0.5569, 0.0209, 0.7404], ["O", 0.8253, 0.4435, 0.611], ["Ga", 0.7477, 0.9122, 0.5638], ["Al", 0.6311, 0.4856, 0.826], ["O", 0.212, 0.9678, 0.626], ["O", 0.6307, 0.3531, 0.7489], ["Al", 0.8361, 0.9503, 0.3166], ["O", 0.0294, 0.8085, 0.6697], ["Ga", 0.9851, 0.1984, 0.082], ["O", 0.3822, 0.9058, 0.4602], ["O", 0.7242, 0.9743, 0.214], ["O", 0.6295, 0.1824, 0.1999], ["O", 0.8645, 0.6074, 0.0607], ["O", 0.9975, 0.7668, 0.9165], ["Al", 0.2828, 0.7852, 0.0995], ["O", 0.3936, 0.573, 0.4628], ["Ga", 0.0608, 0.6772, 0.5713], ["O", 0.9056, 0.9429, 0.8104], ["Al", 0.7274, 0.9205, 0.0769], ["O", 0.6133, 0.0185, 0.0179], ["O", 0.1343, 0.9454, 0.8661], ["Ga", 0.9029, 0.7887, 0.7634], ["O", 0.1461, 0.4306, 0.1173], ["Al", 0.2392, 0.9977, 0.9637], ["Al", 0.8922, 0.5785, 0.9213], ["O", 0.4877, 0.4572, 0.3145], ["Al", 0.3645, 0.2117, 0.6376], ["Al", 0.4949, 0.9964, 0.5144], ["O", 0.8545, 0.0353, 0.5702], ["Ga", 0.1331, 0.6803, 0.9082], ["Al", 0.8124, 0.7032, 0.3849], ["O", 0.4986, 0.4911, 0.9], ["O", 0.6293, 0.4423, 0.1168], ["Al", 0.0039, 0.2128, 0.8398], ["Al", 0.0932, 0.1726, 0.5728], ["Al", 0.2928, 0.4131, 0.1863], ["O", 0.5535, 0.8757, 0.8173], ["O", 0.766, 0.4749, 0.9115], ["Al", 0.2442, 0.873, 0.5207], ["O", 0.9836, 0.0894, 0.9646], ["Al", 0.5964, 0.0395, 0.2707], ["O", 0.86, 0.2913, 0.1451], ["Al", 0.8288, 0.1914, 0.4939], ["O", 0.4565, 0.313, 0.5602], ["O", 0.8792, 0.6267, 0.7789], ["O", 0.2652, 0.6798, 0.8315], ["O", 0.1738, 0.88, 0.384], ["Ga", 0.3457, 0.5404, 0.8441], ["O", 0.4752, 0.2568, 0.014], ["Al", 0.3963, 0.1706, 0.9048], ["O", 0.5325, 0.1447, 0.8337], ["Al", 0.6133, 0.3211, 0.6039], ["O", 0.0223, 0.3021, 0.9652], ["O", 0.0658, 0.3352, 0.7525], ["O", 0.0417, 0.5398, 0.9206], ["Al", 0.523, 0.7892, 0.1567], ["O", 0.7576, 0.7932, 0.677], ["Al", 0.9854, 0.9302, 0.9427], ["O", 0.2548, 0.1493, 0.0076], ["Al", 0.1128, 0.0442, 0.319], ["Al", 0.1028, 0.9492, 0.7197], ["O", 0.5695, 0.0599, 0.4079], ["O", 0.8576, 0.221, 0.7911], ["O", 0.3269, 0.7563, 0.2457], ["O", 0.0426, 0.7063, 0.2006], ["O", 0.5287, 0.6613, 0.2427], ["O", 0.4931, 0.9264, 0.23], ["O", 0.2557, 0.5343, 0.2764], ["O", 0.8374, 0.7744, 0.2532], ["O", 0.6172, 0.4483, 0.5135], ["O", 0.2196, 0.2617, 0.6047], ["O", 0.8746, 0.8816, 0.0503], ["O", 0.1987, 0.9097, 0.0766], ["O", 0.0883, 0.153, 0.1927], ["Ga", 0.7651, 0.3882, 0.046], ["Al", 0.9015, 0.7375, 0.1277], ["O", 0.974, 0.7077, 0.435], ["Ga", 0.6914, 0.2117, 0.8217], ["Ga", 0.0459, 0.7991, 0.3287], ["Ga", 0.859, 0.0738, 0.7192], ["O", 0.1038, 0.1086, 0.4457], ["O", 0.5911, 0.9141, 0.6071], ["O", 0.8261, 0.1094, 0.3594], ["Ga", 0.7771, 0.5977, 0.6583], ["Ga", 0.3421, 0.6239, 0.6028], ["O", 0.7049, 0.0589, 0.758], ["O", 0.3192, 0.2694, 0.2169], ["O", 0.7928, 0.3303, 0.3952], ["O", 0.2617, 0.0407, 0.2615], ["O", 0.9863, 0.9497, 0.2882], ["O", 0.7724, 0.8583, 0.4245], ["O", 0.6334, 0.8011, 0.0581], ["O", 0.42, 0.8038, 0.0412], ["O", 0.3862, 0.4882, 0.0988], ["Al", 0.6098, 0.5252, 0.2458], ["Al", 0.6019, 0.1713, 0.0506], ["O", 0.7399, 0.5557, 0.3228], ["O", 0.7076, 0.2492, 0.976], ["Ga", 0.3457, 0.9107, 0.3062], ["O", 0.3293, 0.2385, 0.7818], ["Al", 0.242, 0.1565, 0.1581], ["O", 0.4489, 0.0796, 0.6307], ["Al", 0.1223, 0.4183, 0.9704], ["Al", 0.585, 0.7695, 0.7073], ["Al", 0.9722, 0.3957, 0.6349], ["Al", 0.2228, 0.357, 0.7383], ["O", 0.2443, 0.4163, 0.8869], ["O", 0.9623, 0.2616, 0.5544], ["O", 0.2064, 0.6625, 0.0511], ["O", 0.7714, 0.6291, 0.5087], ["O", 0.3174, 0.4864, 0.6942], ["Al", 0.4735, 0.4372, 0.4609], ["O", 0.0437, 0.1026, 0.7127], ["Ga", 0.1409, 0.5848, 0.1718], ["O", 0.4501, 0.7215, 0.6588], ["Al", 0.4918, 0.4143, 0.035], ["Al", 0.7583, 0.4719, 0.4596], ["Ga", 0.7742, 0.2376, 0.2701]]}, "run_times": ["r²SCAN and HSE06 on the channel's crystal in our DFT code (8 atoms): 26 s on 16 vCPUs (Intel Xeon).", "melt and quench of the insulator on the channel with PET-MAD, 10 runs (239 atoms): 629 to 1,143 s each on 16 vCPUs (AMD EPYC, Intel Xeon).", "r²SCAN relaxation of the stack in our DFT code, 10 runs (239 atoms): 97 to 229 s each on 16 vCPUs (Intel Xeon).", "melt, quench and vibrations of the glass with PET-MAD, on its energy's gradient, 6 runs (125 atoms): 5,572 to 5,765 s each on 4 vCPUs (AMD EPYC).", "r²SCAN relaxation of the glass in our DFT code, 6 runs (125 atoms): 160 to 303 s each on 16 vCPUs (AMD EPYC, Intel Xeon).", "levels of the glass in our DFT code, once with HSE06 and twice with dielectric-dependent PBE0, 6 runs (125 atoms): 225 to 389 s each on 16 vCPUs (AMD EPYC, Intel Xeon)."]}